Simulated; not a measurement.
{"formula": "LiNp2F8", "space_group": "C2/m", "property": "band gap", "method": {"name": "HSE06, without phonons or spin–orbit coupling", "program": "dft", "known_error": "We have no test on such magnets, and in our tests on four magnetic dioxides of actinides HSE06 missed the measured gap by 0.3 eV on average."}, "notes": ["The least direct gap is taken within one spin.", "HSE06 with spin–orbit coupling isn't set up here for magnets.", "Spin–orbit coupling, which is left out, splits a partly filled f shell, and may change this gap markedly.", "Coordinates of k are in the reciprocal axes of the conventional cell.", "The remaining notes are on the crystal's structure and ground state.", "A partly filled 5f shell has several states in r²SCAN, and a calculation can end in one that is up to 0.1 eV per atom above the lowest, with another gap and another ranking of the magnetic orders.", "The ground state's moments on neptunium are the spins alone, without the orbital moments that spin–orbit coupling brings. The real moments on neptunium, and their order, may be quite different, or they may vanish.", "r²SCAN can give a metal moments that are too large, or that the real one lacks, and can choose the wrong order."], "caution": "The crystal's structure or ground state is in some doubt; see the notes after the results.", "values": {"band_gap_eV": 0.32, "gap_type": "indirect", "valence_top_at": "zone-boundary point k = (0.5, 0.5, −0.5)", "conduction_bottom_at": "zone-boundary point k = (0, 1, 0)", "least_direct_gap_eV": 0.39, "least_direct_gap_at": "zone-boundary point k = (0, 1, 0)", "band_gap_with_spin_orbit_eV": null}, "structure": {"cell": {"a": 7.138, "b": 10.7, "c": 4.424, "beta": 103.46}, "sites": [["Li", "2a", 0, 0, 0], ["Np", "4g", 0, 0.3237, 0], ["F", "4h", 0, 0.2607, 0.5], ["F", "4i", 0.3931, 0, 0.7191], ["F", "8j", 0.1873, 0.1371, 0.0596]], "relaxed_in": "r²SCAN", "starting_structure": "a calculated one from the Alexandria database"}, "ground_state": {"method": "r²SCAN", "program": "dft", "energy_above_hull_meV_per_atom": 54, "band_gap_eV": 0.0, "band_gap_with_spin_orbit_eV": 0.0, "magnetic_order": "ferromagnetic", "kind_of_order_is_decided_in_this_method": false}, "notes_on_the_results": {"notes": ["Both edges belong to the majority spin.", "The remaining notes are on the crystal's structure and ground state.", "The magnetic order is undecided, since the lowest states are too close to rank with confidence.", "A distortion to a lower symmetry strains the crystal by up to 0.7% and shifts atoms by up to 0.07 Å, which is averaged out in the structure that is given.", "The ground state's Fermi level lies about 0.1 eV above a gap of about 0.5 eV, with 1 electron between them for every 11 atoms, and about 0.2 eV below a gap of about 1.1 eV, with 1 hole between them for every 11 atoms. r²SCAN puts the filled 5f levels of neptunium too high and the empty ones too low, which can close a gap, and then makes its magnetic order unreliable. Such salts are usually insulators, so the real crystal may well have a gap."]}, "run_times": {"this_property": ["HSE06 single point with band energies, 3 runs (11 atoms, 96 k-points, spin-polarised): from 6.0 min (bands at 1 k-point) to 11 min (bands at 7 k-points) on 16 vCPUs (AMD EPYC), summing to 25 min.", "PBEsol+U single point, 2 runs (11 atoms, 16 k-points, spin-polarised): 11 s to 1.7 min each on 4 vCPUs (Intel Xeon).", "PBEsol+U search for the lowest filling of the orbitals (11 atoms, 16 k-points, spin-polarised, light settings): 1.8 min on 4 vCPUs (Intel Xeon).", "Together these used 6.9 vCPU-hours."]}}